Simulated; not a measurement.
{"material": "amorphous SiO₂/largely crystalline HfO₂ with an oxide layer of 75% Dy and 25% Lu", "family": "dipole layers between amorphous silica and largely crystalline hafnia", "design": {"dopant": "Dy", "codopant": "Lu", "share": 25}, "added_cations_1e14_per_cm2": {"Dy": 5.44, "Lu": 1.81}, "method": "Learned potentials made this structure. NEP89 quenched the two films, and PET-MAD relaxed them, and then, with every mass set to 25 u, melted the middle of the stack at 5000 K, held it at 3200 K for 4.5 ps, cooled it to 1400 K in 9 ps and then to 100 K, and relaxed it. r²SCAN in our DFT code at 500 eV (PAW, Γ point, dipole correction) then relaxed it for up to 12 steps, towards 0.12 eV/Å. Atoms tagged 0 stayed where the potentials put them, and those tagged 2 moved as one body. The undoped stacks' and crystalline oxides' values were calculated beforehand in our DFT code, with the same PAW files. A threshold shift is the vacuum step of a blank, which is the same stack with a layer of HfO₂, less this stack's. The learned potential is poor for open 4f shells, so it melted Y in place of Dy, and only the DFT relaxation tells the two apart. There Dy is trivalent, with its 4f electrons held in the core, so their levels are left out of the gap.", "check_against_measurements": "This method missed its check: for six elements, differences between mean shifts were 0.32 V off, where 0.25 was allowed and predicting no change gives 0.44. That supports a large change's direction, and not its size. The other quantities are unchecked. Measured with Dy alone, in other stacks: about −0.25 V from a 1 nm cap, of which an unknown share reached the interface (Van Elshocht et al., Journal of Vacuum Science and Technology B 27, 209, 2009). No measured shift was compared for Lu.", "limits": "There is no silicon channel, gate metal or fixed charge, and the layer was put at the interface by hand. The potentials have no explicit long-range electrostatics. PET-MAD's energies favour large dipoles more than r²SCAN's do, so it probably exaggerates differences between layers. The slab's free faces can set its gap. The melt's height is fixed by an assumed volume for each oxide, which the added thickness mostly repeats.", "note": "This is one small glass. Its step scatters from glass to glass by 0.6 to 1.2 V, depending on the layer, so only the mean of many is a prediction. A state's shares are as our DFT code divides it among the atoms, and another division would give other shares.", "caution": "Some of these results are doubtful; see the notes after them.", "zero_of_the_shifts": "The blank only adds HfO₂ to HfO₂, which should shift nothing, yet its vacuum step lies 0.26 ± 0.05 V from that of the stack with no layer, for an unknown cause. So the zero of these shifts is unsure by about that much, and those from the blank were mostly more negative than the measured ones.", "threshold_shift_of_all_cells_V": {"mean": -0.38, "standard_error": 0.07, "cells": 128, "mean_from_the_stack_with_no_layer": -0.116}, "r2SCAN": {"vacuum_step_hafnia_less_silica_eV": -3.222, "slab_gap_eV": 2.864, "highest_filled_state_shares": {"O": 0.95, "Si": 0.03, "Hf": 0.0, "Dy": 0.02, "Lu": 0.0}, "lowest_empty_state_shares": {"O": 0.38, "Si": 0.0, "Hf": 0.62, "Dy": 0.0, "Lu": 0.0}, "threshold_shift_V": 1.883, "largest_force_left_eV_per_angstrom": 0.418, "dopants": {"Dy": {"effective_coordination_number": 5.25, "oxygen_bond_angstrom": 2.267, "share_of_its_oxygens_on_Si": 0.58, "share_of_its_oxygens_on_Hf": 0.46}, "Lu": {"effective_coordination_number": 6.22, "oxygen_bond_angstrom": 2.266, "share_of_its_oxygens_on_Si": 0.18, "share_of_its_oxygens_on_Hf": 0.82}}, "Si_O_Si_bridges": 41, "oxygens_on_one_Si": 14, "O_O_bonds": 0}, "structure_from_the_learned_potentials": {"cell_angstrom": [10.5, 10.5, 30.0], "elements": "O Si O O O O Si O O O Si O O O Si O O Si O Si O Si O O O Si O Si Si O Si Si O O O O Si O O O O O Si O O O O O Si Si Si Si O O O O O O O O Si O O Si Si Si O O Si O Si O Hf O O O Hf Hf Hf O O O Hf Hf O O O Hf Hf O O Hf O O O O Hf O O Hf Hf Hf O O O O O O Hf O Hf O O O O O Hf O Hf Hf O Hf O Hf O O O O O O Hf O Hf O O O O O Hf Hf O O O O Dy Dy O O Dy O O Dy Lu O O Dy O O O O O Dy O Lu", "tags": "10101111011001011011101010001011110111000010000100101010010000010110110022222221112212211212111112211222112221112121212121212121221122121211121111111111111111111111", "positions_angstrom": [[1.971, 0.712, 13.332], [9.276, 6.598, 9.174], [1.982, 9.508, 11.258], [2.996, 5.014, 5.457], [7.943, 3.244, 10.946], [7.867, 9.612, 13.088], [0.045, 5.937, 15.763], [0.765, 1.437, 11.009], [1.563, 6.036, 7.188], [8.707, 6.256, 10.628], [1.227, 0.217, 12.01], [9.256, 2.443, 7.742], [2.486, 1.594, 9.182], [6.233, 1.357, 11.604], [8.118, 1.306, 7.631], [8.646, 0.723, 11.182], [2.944, 5.71, 11.954], [5.619, 5.34, 8.728], [3.999, 7.734, 10.787], [3.514, 9.255, 10.818], [0.863, 7.165, 15.106], [3.418, 9.474, 7.711], [2.171, 3.682, 13.498], [8.483, 7.932, 8.656], [4.291, 4.159, 14.868], [4.455, 5.193, 6.16], [5.246, 6.572, 5.798], [1.819, 4.564, 6.525], [5.173, 0.781, 12.649], [4.248, 5.209, 7.818], [3.412, 2.95, 14.193], [1.475, 2.536, 10.013], [5.29, 6.499, 12.73], [9.156, 6.487, 16.518], [0.328, 7.123, 9.121], [5.744, 0.106, 14.15], [8.965, 0.226, 12.649], [2.358, 3.502, 10.928], [0.644, 3.569, 9.029], [4.739, 2.2, 7.874], [10.146, 8.079, 6.747], [4.772, 8.794, 7.136], [7.055, 9.633, 14.464], [6.522, 4.073, 8.209], [7.016, 1.912, 6.597], [3.622, 9.763, 9.314], [6.17, 6.789, 8.256], [4.36, 2.017, 13.28], [5.922, 2.996, 7.118], [5.887, 7.631, 6.883], [7.509, 1.749, 10.621], [8.675, 8.676, 7.23], [10.39, 10.0, 12.655], [8.685, 10.321, 7.279], [0.318, 4.831, 12.099], [0.257, 4.085, 6.422], [2.465, 3.141, 7.046], [6.795, 8.219, 15.156], [2.119, 8.528, 7.564], [7.323, 1.287, 9.046], [10.026, 3.853, 7.875], [3.101, 0.407, 6.978], [5.366, 3.873, 5.858], [4.373, 6.3, 11.441], [0.922, 7.451, 7.627], [8.758, 1.48, 15.428], [7.022, 6.001, 20.475], [9.201, 5.213, 8.276], [1.868, 4.507, 12.106], [5.174, 5.404, 10.294], [3.167, 1.871, 7.726], [7.318, 8.254, 6.393], [9.716, 2.4, 23.013], [8.361, 9.404, 24.474], [3.11, 5.9, 24.483], [8.361, 5.899, 24.475], [9.729, 5.898, 23.006], [7.059, 4.147, 24.112], [9.728, 9.401, 23.005], [4.47, 7.654, 18.95], [3.643, 6.496, 16.256], [7.788, 2.643, 15.943], [1.814, 7.649, 24.113], [7.066, 7.65, 24.105], [1.72, 6.011, 20.52], [8.302, 0.664, 22.523], [5.911, 2.402, 24.541], [8.014, 4.661, 15.999], [8.231, 7.655, 20.396], [3.052, 4.142, 22.532], [4.084, 0.416, 18.766], [1.806, 0.652, 24.12], [1.139, 5.474, 16.935], [7.031, 9.307, 20.634], [10.144, 1.603, 16.287], [6.523, 3.856, 19.423], [5.612, 9.404, 19.169], [0.658, 2.4, 24.543], [5.581, 4.147, 22.728], [5.19, 2.436, 19.057], [2.857, 4.367, 20.413], [4.476, 5.9, 23.011], [0.333, 4.147, 22.73], [5.921, 5.905, 24.533], [9.908, 4.641, 15.068], [3.844, 2.417, 20.688], [3.065, 7.652, 22.529], [5.58, 0.654, 22.729], [4.464, 2.401, 23.02], [1.293, 0.851, 19.173], [2.865, 0.457, 20.382], [4.262, 5.909, 20.889], [5.922, 9.398, 24.535], [9.505, 5.875, 20.841], [5.591, 7.651, 22.717], [6.504, 1.053, 19.621], [7.059, 0.653, 24.112], [4.806, 2.514, 17.185], [4.476, 9.402, 23.013], [0.358, 9.429, 18.973], [3.102, 2.403, 24.501], [2.978, 7.617, 20.354], [8.303, 4.141, 22.524], [8.243, 4.277, 20.364], [0.669, 5.903, 24.537], [4.245, 9.419, 20.884], [3.11, 9.403, 24.485], [1.441, 3.725, 19.12], [0.332, 0.654, 22.73], [3.051, 0.664, 22.534], [2.157, 7.809, 16.531], [9.57, 9.407, 20.886], [1.808, 4.147, 24.119], [8.353, 2.402, 24.492], [0.413, 9.314, 16.929], [0.343, 7.65, 22.72], [9.569, 7.78, 18.873], [8.316, 7.652, 22.519], [8.238, 0.49, 20.428], [5.721, 5.95, 18.915], [9.199, 2.382, 20.668], [0.668, 9.397, 24.536], [1.77, 7.716, 18.542], [9.226, 4.245, 18.594], [8.23, 8.517, 17.009], [3.193, 4.311, 16.758], [4.082, 4.528, 18.772], [6.138, 9.868, 17.324], [1.294, 0.386, 15.3], [9.213, 0.275, 18.687], [6.413, 5.504, 17.035], [5.423, 6.199, 14.782], [10.338, 2.303, 18.493], [2.975, 9.571, 15.987], [6.977, 7.736, 18.66], [8.7, 4.845, 12.148], [8.07, 10.434, 15.572], [9.037, 1.435, 13.802], [7.326, 5.139, 14.29], [1.747, 9.265, 20.538], [4.395, 10.097, 11.913], [4.613, 0.53, 16.328], [2.81, 2.112, 15.515], [0.284, 5.836, 18.93]]}, "structure_after_r2SCAN": {"cell_angstrom": [10.5, 10.5, 30.0], "elements": "O Si O O O O Si O O O Si O O O Si O O Si O Si O Si O O O Si O Si Si O Si Si O O O O Si O O O O O Si O O O O O Si Si Si Si O O O O O O O O Si O O Si Si Si O O Si O Si O Hf O O O Hf Hf Hf O O O Hf Hf O O O Hf Hf O O Hf O O O O Hf O O Hf Hf Hf O O O O O O Hf O Hf O O O O O Hf O Hf Hf O Hf O Hf O O O O O O Hf O Hf O O O O O Hf Hf O O O O Dy Dy O O Dy O O Dy Lu O O Dy O O O O O Dy O Lu", "tags": "10101111011001011011101010001011110111000010000100101010010000010110110022222221112212211212111112211222112221112121212121212121221122121211121111111111111111111111", "positions_angstrom": [[2.424, 0.859, 13.194], [9.276, 6.598, 9.174], [1.998, 9.621, 11.25], [2.996, 5.014, 5.457], [8.125, 3.134, 10.965], [8.289, 9.363, 12.847], [0.223, 5.637, 15.34], [0.92, 1.682, 11.108], [1.563, 6.036, 7.188], [8.75, 6.219, 10.636], [1.47, 0.442, 11.984], [9.256, 2.443, 7.742], [2.486, 1.594, 9.182], [6.467, 1.147, 11.584], [8.118, 1.306, 7.631], [8.908, 0.62, 11.015], [3.297, 5.574, 12.256], [5.619, 5.34, 8.728], [3.772, 7.625, 10.751], [3.493, 9.195, 10.778], [1.03, 6.887, 14.713], [3.418, 9.474, 7.711], [2.276, 3.344, 13.208], [8.483, 7.932, 8.656], [4.306, 3.856, 14.553], [4.455, 5.193, 6.16], [5.246, 6.572, 5.798], [1.819, 4.564, 6.525], [5.433, 0.479, 12.578], [4.248, 5.209, 7.818], [3.433, 2.536, 13.974], [1.59, 2.666, 9.971], [5.533, 6.782, 12.58], [9.398, 6.162, 16.216], [0.328, 7.123, 9.121], [6.055, -0.38, 13.905], [9.148, 0.2, 12.52], [2.585, 3.706, 10.682], [0.644, 3.569, 9.029], [4.739, 2.2, 7.874], [10.146, 8.079, 6.747], [4.772, 8.794, 7.136], [7.416, 9.252, 14.186], [6.522, 4.073, 8.209], [7.016, 1.912, 6.597], [3.622, 9.763, 9.314], [6.17, 6.789, 8.256], [4.74, 1.602, 13.535], [5.922, 2.996, 7.118], [5.887, 7.631, 6.883], [7.692, 1.66, 10.589], [8.675, 8.676, 7.23], [10.7, 10.347, 12.896], [8.685, 10.321, 7.279], [0.593, 4.921, 12.0], [0.257, 4.085, 6.422], [2.465, 3.141, 7.046], [7.267, 7.825, 14.86], [2.119, 8.528, 7.564], [7.323, 1.287, 9.046], [10.026, 3.853, 7.875], [3.101, 0.407, 6.978], [5.366, 3.873, 5.858], [4.5, 6.344, 11.441], [0.922, 7.451, 7.627], [8.855, 1.253, 15.23], [7.265, 5.726, 20.077], [9.201, 5.213, 8.276], [2.107, 4.482, 12.033], [5.215, 5.408, 10.297], [3.167, 1.871, 7.726], [7.318, 8.254, 6.393], [9.953, 2.123, 22.584], [8.598, 9.127, 24.044], [3.348, 5.623, 24.054], [8.598, 5.622, 24.046], [9.966, 5.622, 22.577], [7.297, 3.87, 23.683], [9.966, 9.124, 22.575], [4.705, 7.386, 18.546], [3.811, 6.216, 15.953], [7.956, 2.378, 15.916], [2.051, 7.372, 23.684], [7.303, 7.373, 23.675], [1.973, 5.731, 20.074], [8.54, 0.387, 22.094], [6.148, 2.125, 24.112], [8.18, 4.392, 15.716], [8.452, 7.385, 19.981], [3.29, 3.865, 22.103], [4.3, 0.156, 18.329], [2.043, 0.375, 23.691], [1.295, 5.112, 16.49], [7.269, 9.045, 20.219], [10.321, 1.383, 15.944], [6.759, 3.571, 19.05], [5.854, 9.148, 18.718], [0.896, 2.123, 24.113], [5.819, 3.87, 22.299], [5.434, 2.157, 18.608], [3.101, 4.082, 19.989], [4.714, 5.623, 22.581], [0.57, 3.87, 22.301], [6.158, 5.628, 24.104], [9.99, 4.417, 14.585], [4.089, 2.133, 20.279], [3.302, 7.375, 22.1], [5.818, 0.377, 22.299], [4.702, 2.124, 22.59], [1.523, 0.578, 18.761], [3.119, 0.193, 19.946], [4.507, 5.632, 20.471], [6.159, 9.122, 24.105], [9.747, 5.591, 20.427], [5.829, 7.375, 22.287], [6.738, 0.759, 19.173], [7.296, 0.376, 23.683], [5.064, 2.238, 16.758], [4.713, 9.125, 22.583], [0.594, 9.158, 18.597], [3.339, 2.126, 24.072], [3.208, 7.348, 19.92], [8.54, 3.864, 22.095], [8.48, 4.0, 19.941], [0.906, 5.626, 24.108], [4.486, 9.157, 20.46], [3.347, 9.126, 24.055], [1.703, 3.443, 18.685], [0.57, 0.377, 22.3], [3.289, 0.387, 22.105], [2.356, 7.541, 16.097], [9.812, 9.147, 20.472], [2.045, 3.87, 23.69], [8.59, 2.125, 24.063], [0.554, 9.024, 16.544], [0.58, 7.374, 22.291], [9.83, 7.497, 18.508], [8.553, 7.375, 22.09], [8.459, 0.222, 20.0], [5.937, 5.687, 18.544], [9.45, 2.108, 20.263], [0.906, 9.12, 24.107], [1.993, 7.449, 18.115], [9.451, 3.974, 18.185], [8.57, 8.225, 16.655], [3.3, 3.996, 16.447], [4.335, 4.227, 18.385], [6.294, 9.586, 16.871], [1.414, 0.136, 15.015], [9.444, -0.006, 18.281], [6.6, 5.246, 16.689], [5.509, 5.813, 14.465], [10.562, 2.04, 18.102], [3.127, 9.315, 15.589], [7.222, 7.476, 18.268], [8.955, 4.748, 12.11], [8.352, 10.15, 15.316], [8.831, 1.415, 13.597], [7.398, 4.764, 14.022], [1.995, 8.992, 20.126], [4.503, 9.946, 11.811], [4.803, 0.28, 15.854], [2.821, 1.902, 15.415], [0.502, 5.569, 18.499]]}, "notes_on_the_results": {"known_limit": "Where our DFT code holds a lanthanide's 4f shell in the core, it uses pslibrary's PAW files with an added f projector. That projector was set by agreement with VASP, so a repeat in VASP isn't wholly independent. "}, "run_times": ["melt and quench of 2 cells with the learned potential PET-MAD, 64 runs (164 atoms): 1,991 to 6,834 s each on 4 vCPUs (AMD EPYC, Intel Xeon).", "r²SCAN relaxation in our DFT code, 128 runs (164 atoms): 151 to 884 s each on 16 vCPUs (AMD EPYC, Intel Xeon).", "HSE06 single point in our DFT code, 4 runs (164 atoms): 485 to 964 s each on 16 vCPUs (AMD EPYC, Intel Xeon)."]}